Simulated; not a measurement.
{"formula": "C11H13N5NiOS4", "space_group": "P2_1", "property": "effective masses", "method": {"name": "r²SCAN+rVV10 without spin–orbit coupling or phonons, as the bare bands' conductivity masses, averaged over each edge's carriers at 300 K", "program": "The DFT code and BoltzTraP2 26.3.1"}, "notes": ["A carrier's mass is the harmonic mean over directions.", "The distance to the next band is the least at one k-point, among the states within 0.1 eV of the edge.", "A density-of-states mass gives the effective density of states at 300 K, and can lie under the conductivity mass where a band isn't parabolic.", "Values are capped at 50 mₑ. A heavier mass is only rough, and the interpolation's noise can make it far too light.", "Coordinates of k are in the reciprocal axes of the conventional cell."], "caution": "Some of these results are doubtful; see the notes after them.", "structure": {"cell": {"a": 6.475, "b": 9.875, "c": 12.609, "beta": 107.97}, "sites": [["Ni", "2a", 0.1738, 0.0005, 0.3794], ["C", "2a", 0.0186, 0.4087, 0.0877], ["C", "2a", 0.067, 0.4876, 0.1818], ["C", "2a", 0.0706, 0.2137, 0.1912], ["C", "2a", 0.1274, 0.2907, 0.2923], ["C", "2a", 0.232, 0.7089, 0.4731], ["C", "2a", 0.2891, 0.7935, 0.5694], ["C", "2a", 0.3035, 0.519, 0.5839], ["C", "2a", 0.3598, 0.5962, 0.679], ["C", "2a", 0.4596, 0.0248, 0.8284], ["C", "2a", 0.4937, 0.2657, 0.8627], ["C", "2a", 0.5412, 0.6104, 0.9903], ["O", "2a", 0.4373, 0.9036, 0.8492], ["N", "2a", 0.0191, 0.2727, 0.0917], ["N", "2a", 0.1214, 0.4266, 0.2826], ["N", "2a", 0.24, 0.575, 0.4815], ["N", "2a", 0.3517, 0.7327, 0.67], ["N", "2a", 0.4677, 0.1283, 0.8972], ["H", "2a", -0.0208, 0.4556, 0.0061], ["H", "2a", 0.066, 0.5971, 0.1817], ["H", "2a", 0.1634, 0.485, 0.3573], ["H", "2a", 0.3567, 0.3279, 0.8671], ["H", "2a", 0.3081, 0.4096, 0.5884], ["H", "2a", 0.3893, 0.6464, 0.9314], ["H", "2a", 0.3912, 0.7946, 0.7414], ["H", "2a", 0.4114, 0.5542, 0.762], ["H", "2a", 0.4721, 0.057, 0.7474], ["H", "2a", 0.4364, 0.0035, 0.0228], ["H", "2a", 0.3243, 0.169, 0.0216], ["H", "2a", 0.5008, 0.2655, 0.7774], ["H", "2a", 0.3553, 0.8082, 0.0824], ["S", "2a", 0.0722, 0.0393, 0.2024], ["S", "2a", 0.1504, 0.7864, 0.3441], ["S", "2a", 0.2006, 0.2136, 0.4189], ["S", "2a", 0.2765, 0.9644, 0.556]], "relaxed_in": "r²SCAN+rVV10", "starting_structure": "a measured one from the Crystallography Open Database"}, "values": {"electron_mass_mₑ": 5.0, "electron_masses_by_direction_mₑ": {"along b": 2.8, "at 2° from a": 5.5, "at 2° from the normal to the ab plane": 17}, "electron_density_of_states_mass_mₑ": 5.7, "effective_density_of_conduction_states_at_300_K_per_cm3": 3.4e+20, "conduction_bottom_at": "near k = (0.29, 0, −0.57)", "distance_to_the_next_conduction_band_eV": 0.01, "hole_mass_mₑ": 20, "hole_masses_by_direction_mₑ": {"along a": 9.0, "along b": 30, "normal to the ab plane": "over 50"}, "hole_density_of_states_mass_mₑ": 12, "effective_density_of_valence_states_at_300_K_per_cm3": 1e+21, "valence_top_at": "zone-boundary point k = (0.5, 0, −0.5)", "distance_to_the_next_valence_band_eV": 0.0}, "ground_state": {"method": "r²SCAN+rVV10", "program": "dft", "energy_above_hull_meV_per_atom": 189, "magnetic_order": "none"}, "notes_on_the_results": {"notes": ["Holes, whose edge lies at the zone-boundary point k = (0.5, 0, −0.5): 9.03 mₑ along a, 29.9 along b and 210 normal to the ab plane, with a harmonic mean of 20.1. Their density-of-states mass, with all bands and valleys, is 11.7 mₑ. At the edge's own wavevector, the next band lies 0.02 eV lower. Among the states within 0.1 eV of the edge, that vertical distance falls to zero.", "The gap of these bands, 1.22 eV, is well under HSE06's with spin–orbit coupling, 2.14, so their edges may be other states than the real ones, or have other shapes.", "The remaining notes are on the crystal's structure and ground state.", "Its volume ends 5% smaller than in the measured structure from which it began. The calculation leaves out thermal and zero-point expansion.", "In our tests on crystals of molecules, so narrow a gap in r²SCAN+rVV10 was typically 40 to 50% narrower than HSE06's."], "on_the_method": {"known_error": "We have no test on crystals of molecules or on bands as narrow as its electrons' and holes', whose masses depend strongly on the functional, and whose real carriers often hop as small polarons."}}, "run_times": {"this_property": ["r²SCAN+rVV10 single point with band energies, 6 runs (70 atoms, 16 k-points): from 23 s (bands at 30 k-points) to 5.1 min (bands at 320 k-points) on 16 vCPUs, summing to 12 min.", "BoltzTraP2, band interpolation and Boltzmann transport (70 atoms, 10 bands, 451 irreducible k-points): 4 s on 4 vCPUs (AMD EPYC).", "Together these used 3.3 vCPU-hours."]}}